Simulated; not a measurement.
{"formula": "GeSiS4", "space_group": "I-4", "property": "large polarons", "method": {"name": "r²SCAN, by Fröhlich's model and Feynman's solution of it, from the band masses, the Born charges and the vibrations at Γ", "program": "dft", "known_error": "In our tests on six simple semiconductors and halides, the electrons' coupling lay within 20% of the value that follows from measurements in five (listed by Devreese, arXiv:cond-mat/0004497) and was half of it in CuCl (whose measured phonon we took from memory), and holes, edges of d or f bands and compounds of Pb, Bi or Po weren't tested."}, "notes": ["Masses are in electron masses, at the polar phonons' energy from each band edge, and α is the Fröhlich coupling. The model leaves out short-range forces, which can trap a carrier whatever its α.", "Here k is in the reciprocal vectors of the cell that is given.", "The remaining notes are on the crystal's structure and ground state.", "The gap in r²SCAN is typically 20 to 30% too narrow, by our tests."], "values": {"electron_frohlich_coupling": 1.17, "electron_polaron_binding_meV": 51, "electron_polaron_mass_m_e": 1.2, "hole_frohlich_coupling": 1.33, "hole_polaron_binding_meV": 58, "hole_polaron_mass_m_e": 1.7, "mean_longitudinal_polar_phonon_meV": 43}, "structure": {"cell": {"a": 5.62, "c": 8.846}, "sites": [["Ge", "2a", 0, 0, 0], ["Si", "2c", 0, 0.5, 0.25], ["S", "8g", 0.2229, 0.2592, 0.1288]], "relaxed_in": "r²SCAN", "starting_structure": "a calculated one from the Alexandria database"}, "ground_state": {"method": "r²SCAN", "program": "dft", "energy_above_hull_meV_per_atom": 9, "magnetic_order": "none"}, "notes_on_the_results": {"notes": ["ε∞ is 5.15 and ε₀ is 7.64, and 1/ε∞ − 1/ε₀, as a mean over directions, is 0.0627. The longitudinal polar modes that screen most lie between 22 and 70 meV. One mean stands for them only roughly.", "Electrons, at the zone-boundary point k = (0, 0, 1): the conductivity mass is 0.98, and α uses ⟨√m⟩² = 1.0. Summed over the polar modes, α is 1.17, and with a mean phonon of 43 meV the length √(ħ/2mω) is 9.2 Å. The polaron is bound by 51.0 meV, and its mass is 1.2. With the band's anisotropy, the coupling is taken to add to the polaron's mass as α = 1.32 would in a round band.", "Holes, at a point near k = (0.65, 0.01, 0): the conductivity mass is 1.3, and α uses ⟨√m⟩² = 1.3. Summed over the polar modes, α is 1.33, and with a mean phonon of 43 meV the length √(ħ/2mω) is 8.2 Å. The polaron is bound by 57.7 meV, and its mass is 1.7. Another valley, 0.08 eV further from the gap, is left out."]}, "run_times": {"this_property": ["r²SCAN DFPT Γ-point phonons, permittivity and Born charges with their ground state (6 atoms, 4×4×4 k-mesh, 4×4×4 k-mesh for the field's response in a reduced basis): 2.7 min on 4 vCPUs (AMD EPYC).", "r²SCAN single point with band energies, 6 runs (6 atoms, 4×4×4 k-mesh): from 5 s (bands at 1 k-point) to 29 s (bands at 197 k-points) on 4 vCPUs, summing to 59 s.", "Together these used 15 vCPU-minutes."]}}